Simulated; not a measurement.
{"formula": "Hf", "space_group": "P6_3/mmc", "property": "Raman spectrum", "method": {"name": "harmonic modes at Γ, from force constants by perturbation theory in r²SCAN", "program": "The DFT code, with our own scripts for the modes and their symmetries", "known_error": "In our tests on 8 metals, half of 23 measured Raman lines were met within 2.1%, but three were 13 to 15% off."}, "notes": ["The lines' areas aren't calculated.", "The k-points can move a metal's low modes far: in our tests a denser mesh raised one by half in one metal, and made a large imaginary one real in another.", "The values leave out spin–orbit coupling.", "The remaining notes are on the crystal's structure and ground state.", "A crystal with this formula and space group has been made, but this one began from another, predicted structure, and needn't have the same arrangement of atoms."], "caution": "Some of these results are doubtful; see the notes after them.", "values": {"lines_allowed_by_symmetry": 4, "strongest_line_cm-1": null, "strongest_line_percent_of_area": null, "strongest_line_efficiency_1e-9_per_cm_per_sr": null, "total_efficiency_1e-9_per_cm_per_sr": null, "lines": [{"frequency_cm-1": 38, "symmetry": "E2g"}, {"frequency_cm-1": 63, "symmetry": "E1g"}, {"frequency_cm-1": 69, "symmetry": "E2g"}, {"frequency_cm-1": 112, "symmetry": "A1g"}], "optical_modes_by_where_symmetry_allows_them": {"Raman": "A1g + E1g + 2E2g", "infrared": "A2u + E1u", "neither Raman nor infrared": "2B1g + B2u + E2u"}}, "structure": {"cell": {"a": 3.184, "c": 15.374}, "sites": [["Hf", "2b", 0, 0, 0.25], ["Hf", "4f", "1/3", "2/3", 0.083]], "relaxed_in": "r²SCAN", "starting_structure": "a calculated one from the Alexandria database"}, "ground_state": {"method": "r²SCAN", "program": "dft", "energy_above_hull_meV_per_atom": 65, "magnetic_order": "none"}, "notes_on_the_results": {"notes": ["In r²SCAN the crystal has no gap, so any laser would be in resonance.", "A separate calculation of its harmonic spectrum, by frozen waves, found no imaginary mode at its own wavevectors.", "The remaining notes are on the crystal's structure and ground state.", "Another structure of this formula, a measured one (COD 1539076) in space group P6_3/mmc too but with its atoms arranged differently, lies 65 meV per atom below the crystal."]}, "run_times": {"this_property": ["r²SCAN DFPT Γ-point phonons with their ground state (6 atoms, 1,024 k-points): 2.8 min on 16 vCPUs (AMD EPYC)."]}}